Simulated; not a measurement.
{"formula": "Th2FeB10", "space_group": "Pbam", "property": "relaxed structure and formation energy", "method": {"name": "r²SCAN", "program": "our DFT code", "known_error": "On alloys and other crystals with few anions or none in our tests, it missed measured formation enthalpies by 0.05 eV per atom and volumes by 1.5% on average. Its competing phases and elements may have used one too. Put on one zero, their energies agreed within 0.13 meV per atom in nine of ten, but about one magnetic run in fifty ended in another state."}, "notes": ["A learned potential took the relaxation's first steps, and DFT finished it. No distortion of lower symmetry was looked for, except any that an order of spins or orbitals brings, so the crystal may be unstable against one.", "The values with spin–orbit coupling rest on a further run, with no atom moved. All the others leave it out. In our tests on ThN and ThTe, the coupling raised the formation energy by 0.01 eV per atom in our DFT code, but by 0.06 and 0.03 in VASP.", "The hull is built from a list of measured and predicted phases of these elements, in the same method. Most of those were relaxed by a learned potential and then loosely by DFT, which in a few left the potential's cell as it was.", "In our tests the cohesive energies of 22 transition metals missed by 0.4 eV per atom on average, and a compound carries its elements' errors in proportion.", "In our tests the cohesive energies of Th to Cm missed by up to 1 eV per atom.", "The states at the Fermi level are averaged over about 0.1 eV.", "A label such as B1 counts that element's sites, in the structure's order.", "Our list of phases has no other structure of this formula, so none was compared.", "r²SCAN puts the magnetic metals Cr, Fe and Co too low in energy beside many of their compounds, so one that has been made can seem unstable, most of all where that element is among its competing phases. In our tests, the formation energies of CoSb, Co₂P, Zr₂Co, HfCo₂, FeGe, FeSi and Cr₃Si lay about 0.1 to 0.2 eV per atom above measured ones, but those of Pt's alloys with Cr or Fe (CrPt₃, FePt, FePt₃ and Fe₃Pt) lay about as far below.", "Thorium has no stable isotope, so this crystal is radioactive."], "values": {"formation_energy_eV_per_atom": -0.615, "energy_above_hull_meV_per_atom": 0, "cohesive_energy_eV_per_atom": 6.65, "band_gap_eV": 0.0, "states_at_fermi_level_per_eV_per_atom": 0.22, "unenhanced_sommerfeld_coefficient_mJ_per_K2_per_mol_of_atoms": 0.53, "density_g_per_cm3": 7.9, "volume_Å3_per_atom": 10.16, "magnetic_order": "none", "formation_energy_with_spin_orbit_eV_per_atom": -0.611, "band_gap_with_spin_orbit_eV": 0.0, "states_at_fermi_level_with_spin_orbit_per_eV_per_atom": 0.22, "dimensions_of_bonding": 3, "is_polar": false, "nearest_neighbours_Å": {"B–B": 1.68, "Fe–B": 2.12, "Th–B": 2.86}, "neighbours": {"Th": "20 B at 2.86 to 3.08 Å, 2 Fe at 3.03 Å and 1 Th at 3.77 Å", "Fe": "8 B (6 at 2.12 and 2 at 2.14 Å) and 4 Th at 3.03 Å", "B1": "4 B (1 at 1.68 and 3 at 1.76 Å), 1 Fe at 2.12 Å and 4 Th (2 at 2.86 and 2 at 3.08 Å)", "B2": "4 B (1 at 1.69 and 3 at 1.77 Å), 1 Fe at 2.14 Å and 4 Th (2 at 2.87 and 2 at 3.00 Å)", "B3": "5 B (1 at 1.68, 1 at 1.76 and 3 at 1.77 Å) and 4 Th (2 at 2.96 and 2 at 3.00 Å)", "B4": "4 B (1 at 1.68, 1 at 1.76 and 2 at 1.77 Å), 1 Fe at 2.12 Å and 4 Th (2 at 2.91, 1 at 2.98 and 1 at 3.00 Å)"}, "lowest_mixture_of_other_formulas": [{"formula": "ThB4", "space_group": "P4/mbm", "share_of_atoms": 0.577, "formation_energy_eV_per_atom": -0.652, "structure_is_from": "the Materials Project"}, {"formula": "ThB6", "space_group": "Pm-3m", "share_of_atoms": 0.269, "formation_energy_eV_per_atom": -0.528, "structure_is_from": "the Materials Project"}, {"formula": "FeB", "space_group": "Cmcm", "share_of_atoms": 0.154, "formation_energy_eV_per_atom": -0.265, "structure_is_from": "the Materials Project"}], "energy_above_that_mixture_meV_per_atom": -57}, "measured": ["Measured at an unlisted temperature: a = 5.627 Å, b = 11.261 Å and c = 4.183 Å (Zeitschrift für Naturforschung B 50, 1195, 1995; COD 7209477). The relaxed volume is 0.4% smaller. In the measured cell, the relaxed fractional coordinates put every atom within 0.03 Å of its measured place.", "Measured: volume 10.19 Å³/atom (diffraction)."], "structure": {"cell": {"a": 5.625, "b": 11.232, "c": 4.18}, "sites": [["Th", "4g", 0.2108, 0.3695, 0], ["Fe", "2b", 0, 0, 0.5], ["B", "4h", 0.0391, 0.1873, 0.5], ["B", "4h", 0.1274, 0.5399, 0.5], ["B", "4h", 0.1485, 0.6969, 0.5], ["B", "8i", 0.2045, 0.1135, 0.2009]], "relaxed_in": "r²SCAN", "before_relaxation": {"source": "a measured one from the Crystallography Open Database", "space_group": "Pbam", "cell": {"a": 5.627, "b": 11.261, "c": 4.183}, "sites": [["Th", "4g", 0.2087, 0.3685, 0], ["Fe", "2b", 0, 0, 0.5], ["B", "4h", 0.041, 0.1877, 0.5], ["B", "4h", 0.129, 0.5405, 0.5], ["B", "4h", 0.15, 0.6987, 0.5], ["B", "8i", 0.207, 0.1144, 0.201]]}}, "notes_on_the_results": {"notes": ["The formation energy is relative to fcc Th, ferromagnetic bcc Fe and α-rhombohedral B.", "The relaxed crystal is itself among the listed phases, one from the Materials Project, and the Materials Project or the COD lists a sample in its space group.", "No lower state came from starting with parallel or opposed spins."]}, "run_times": {"relaxation_and_ground_state": ["The learned potential PET-OMat, first guess at the structure, which DFT may not use (26 atoms): 8 s on 4 vCPUs (AMD EPYC).", "Our DFT code, r²SCAN single point (26 atoms, 32 k-points, spin-polarised): 23 s on 4 vCPUs (AMD EPYC).", "Our DFT code, r²SCAN single point, 18 runs: from 8 s (26 atoms, 160 k-points, light settings) to 4.0 min (52 atoms, 96 k-points, spin-polarised, light settings) on 16 vCPUs, summing to 13 min.", "Our DFT code, r²SCAN relaxation (26 atoms, 168 k-points, 5 steps): 12 s on 16 vCPUs (AMD EPYC).", "Our DFT code, r²SCAN single point (52 atoms, 84 k-points, spin-polarised, light settings): 2.2 min on 16 vCPUs (AMD EPYC).", "Our DFT code, r²SCAN single point with band energies (26 atoms, 180 k-points, bands at 177 k-points): 25 s on 16 vCPUs (AMD EPYC).", "Our DFT code, r²SCAN single point with density of states (26 atoms, 64 k-points, 512-point k-mesh for the density of states): 15 s on 16 vCPUs (AMD EPYC).", "Our DFT code, r²SCAN+SOC single point with density of states (26 atoms, 64 k-points, 512-point k-mesh for the density of states): 48 s on 16 vCPUs (AMD EPYC).", "Together these used 4.5 vCPU-hours."]}}